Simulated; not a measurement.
{"material": "amorphous SiO₂/largely crystalline HfO₂ with an oxide layer of Ta, at 3.6×10¹⁴ cations/cm²", "family": "thinner and thicker dipole layers between amorphous silica and largely crystalline hafnia", "design": {"dopant": "Ta", "codopant": null, "share": 50, "cations": 4}, "added_cations_1e14_per_cm2": {"Ta": 3.63}, "method": "Learned potentials made this structure. NEP89 quenched the two films, and PET-MAD relaxed them, and then, with every mass set to 25 u, melted the middle of the stack at 5000 K, held it at 3200 K for 4.5 ps, cooled it to 1400 K in 9 ps and then to 100 K, and relaxed it. r²SCAN at 500 eV (PAW, Γ point, dipole correction) then relaxed it for up to 12 steps, towards 0.12 eV/Å. Atoms tagged 0 stayed where the potentials put them, and those tagged 2 moved as one body. The undoped stacks' and crystalline oxides' values were calculated beforehand in the DFT code, with the same PAW files. A threshold shift is the vacuum step of a blank, which is the same stack with a layer of HfO₂, less this stack's. The blank's layer has as many cations as this one. What HSE06 adds to the blank is taken from a blank with eight. No cell was tested for whether bonds still join the silica to the hafnia.", "check_against_measurements": "At this dose the method failed its check. With La, Al and Y, mean shifts from the blank were 0.165 V off, where predicting no shift gives 0.166, though the three came out in the measured order. From the stack with no layer, which wasn't the check's zero, they were 0.05 V off. The measured values were interpolated or scaled from other doses, and the other elements and quantities are unchecked at this one. Measured with Ta alone, in other stacks: about +0.1 V from a cap of unknown dose (Sato et al., VLSI Symposium 2008).", "limits": "There is no silicon channel, gate metal or fixed charge, and the layer was put at the interface by hand. The potentials have no explicit long-range electrostatics. PET-MAD's energies favour large dipoles more than r²SCAN's do, so it probably exaggerates differences between layers. The slab's free faces can set its gap. The melt's height is fixed by an assumed volume for each oxide, which the added thickness mostly repeats.", "note": "This is one small glass. Its step scatters from glass to glass by 0.6 to 1.2 V, depending on the layer, so only the mean of many is a prediction. A state's shares are as the DFT code divides it among the atoms, and another division would give other shares.", "zero_of_the_shifts": "The blank only adds HfO₂ to HfO₂, which should shift nothing, yet its vacuum step lies 0.21 ± 0.05 V from that of the stack with no layer, for an unknown cause. So the zero of these shifts is unsure by about that much, and those from the blank were mostly more negative than the measured ones.", "threshold_shift_of_all_cells_V": {"mean": -0.264, "standard_error": 0.068, "cells": 128, "mean_from_the_stack_with_no_layer": -0.051}, "r2SCAN": {"vacuum_step_hafnia_less_silica_eV": -0.445, "slab_gap_eV": 3.922, "highest_filled_state_shares": {"O": 0.95, "Si": 0.0, "Hf": 0.05, "Ta": 0.0}, "lowest_empty_state_shares": {"O": 0.37, "Si": 0.01, "Hf": 0.12, "Ta": 0.5}, "threshold_shift_V": -1.871, "largest_force_left_eV_per_angstrom": 0.401, "dopants": {"Ta": {"effective_coordination_number": 5.63, "oxygen_bond_angstrom": 1.969, "share_of_its_oxygens_on_Si": 0.14, "share_of_its_oxygens_on_Hf": 0.91}}, "Si_O_Si_bridges": 42, "oxygens_on_one_Si": 12, "O_O_bonds": 0}, "structure_from_the_learned_potentials": {"cell_angstrom": [10.5, 10.5, 28.0], "elements": "O O Si O Si O O O O O Si Si O O O O O O O Si O O Si O O O O O Si O O O O Si O Si O Si O O Si O O O Si O O O Si O Si Si Si Si Si O O O O O O O O O Si Si Si Si O Si O Si Hf O O O Hf Hf O O O O O O Hf Hf O O O O O O O O O O O O O O O Hf Hf O O Hf Hf O O Hf Hf O O O Hf O O Hf Hf Hf O Hf O O O O O Hf O O Hf Hf O Hf O O O O Hf Hf O O Hf Hf O O Ta Ta Ta O O O O O O Ta O O", "tags": "00010011011110000011101100110101000001010110010010111111110011111000000011221221212122212111122122222211211112222122112211212112221121111212111211111111111111", "positions_angstrom": [[3.497, 2.172, 6.193], [4.709, 10.22, 8.52], [0.591, 2.062, 8.555], [7.503, 2.632, 8.891], [2.102, 1.363, 6.203], [1.678, 7.81, 5.095], [0.807, 1.855, 10.129], [3.043, 0.373, 10.502], [9.574, 1.588, 8.211], [8.32, 1.066, 10.65], [6.995, 3.958, 9.555], [10.266, 6.468, 11.893], [5.517, 3.717, 10.339], [1.025, 2.388, 5.537], [9.637, 4.157, 6.286], [4.038, 8.484, 5.747], [7.383, 0.137, 8.162], [5.687, 0.768, 6.353], [4.271, 6.25, 10.78], [4.18, 3.38, 9.446], [10.029, 6.15, 10.307], [10.448, 8.305, 8.828], [4.556, 10.377, 10.183], [7.618, 4.798, 10.741], [1.365, 6.654, 7.475], [8.922, 6.267, 7.906], [8.089, 7.898, 9.873], [2.3, 7.351, 9.634], [2.509, 8.99, 5.853], [7.515, 9.645, 11.905], [2.26, 10.498, 5.328], [4.726, 9.071, 11.128], [4.19, 7.248, 8.124], [8.236, 1.189, 9.03], [9.948, 6.637, 5.56], [6.011, 10.142, 7.494], [7.526, 5.428, 5.866], [3.586, 6.365, 9.328], [5.747, 3.474, 6.268], [2.983, 2.452, 14.501], [4.978, 2.168, 6.807], [9.208, 7.689, 12.237], [6.689, 4.676, 17.129], [4.911, 2.234, 8.45], [9.001, 5.64, 6.414], [6.465, 7.388, 11.901], [5.216, 6.1, 6.228], [1.629, 1.094, 7.751], [6.508, 1.847, 14.709], [0.963, 3.523, 7.915], [5.226, 8.398, 12.52], [9.366, 7.122, 9.197], [1.504, 2.002, 14.096], [2.159, 1.643, 10.997], [7.885, 8.156, 11.463], [3.608, 4.774, 8.79], [1.314, 6.818, 12.105], [6.931, 1.491, 13.115], [6.573, 4.87, 8.32], [2.074, 9.091, 7.406], [3.097, 2.895, 10.53], [5.729, 0.845, 10.812], [4.851, 9.194, 16.944], [1.655, 1.539, 12.522], [7.104, 0.692, 11.7], [6.244, 4.941, 6.713], [4.938, 7.596, 6.755], [1.471, 7.997, 8.401], [6.199, 8.6, 7.028], [1.042, 6.544, 5.876], [1.518, 5.007, 5.593], [0.704, 3.779, 6.312], [8.35, 5.936, 17.397], [4.341, 10.448, 19.196], [6.392, 6.41, 21.09], [9.892, 3.887, 20.9], [6.508, 3.701, 18.838], [8.142, 5.295, 21.382], [8.138, 9.174, 22.836], [6.259, 1.756, 18.002], [6.392, 3.886, 20.898], [8.283, 2.631, 18.94], [2.892, 6.41, 21.092], [10.104, 4.866, 17.484], [4.641, 5.296, 21.382], [1.14, 0.048, 21.368], [8.145, 6.735, 22.902], [9.848, 1.932, 17.259], [9.891, 1.167, 21.082], [2.152, 5.147, 14.433], [8.031, 5.108, 19.251], [0.534, 6.671, 16.032], [4.682, 4.604, 19.237], [4.639, 9.175, 22.84], [4.642, 6.734, 22.905], [2.687, 0.025, 17.185], [6.389, 9.138, 20.886], [4.64, 3.921, 22.851], [9.892, 6.413, 21.08], [4.64, 1.479, 22.897], [9.892, 9.141, 20.884], [6.392, 7.885, 22.472], [9.78, 8.998, 18.814], [4.773, 5.692, 15.282], [2.892, 9.136, 20.886], [2.958, 6.009, 12.835], [10.138, 3.422, 18.817], [0.363, 3.098, 14.393], [8.433, 0.027, 19.122], [1.141, 5.295, 21.381], [9.892, 7.883, 22.467], [1.142, 3.922, 22.853], [1.141, 1.479, 22.899], [1.386, 2.354, 18.474], [2.892, 7.884, 22.473], [2.891, 1.162, 21.08], [4.07, 7.532, 13.193], [5.868, 5.287, 11.758], [9.892, 2.629, 22.48], [6.391, 2.628, 22.478], [5.518, 0.74, 15.38], [3.658, 4.017, 15.45], [8.14, 3.921, 22.854], [7.009, 7.032, 15.926], [2.89, 3.886, 20.897], [8.559, 7.653, 18.224], [2.988, 7.413, 17.676], [4.64, 0.046, 21.366], [1.137, 6.734, 22.902], [6.391, 1.162, 21.084], [4.637, 0.707, 17.262], [2.935, 3.706, 18.723], [8.141, 1.479, 22.9], [2.82, 9.128, 18.747], [1.314, 4.984, 19.252], [0.868, 7.691, 18.9], [9.955, 5.316, 12.958], [1.14, 9.174, 22.839], [10.492, 4.982, 14.786], [8.141, 0.049, 21.367], [3.892, 2.682, 17.198], [7.601, 9.996, 16.655], [6.267, 8.911, 15.708], [2.891, 2.628, 22.476], [1.124, 10.28, 19.182], [4.316, 4.56, 12.751], [0.911, 0.745, 17.071], [1.439, 6.368, 17.623], [8.048, 1.129, 17.496], [5.848, 9.172, 13.765], [2.539, 4.795, 17.048], [7.798, 1.936, 15.683], [8.588, 5.087, 15.453], [6.978, 5.302, 13.366], [1.098, 0.845, 15.194], [6.572, 5.212, 15.148], [5.754, 3.313, 14.889], [10.312, 9.794, 17.014]]}, "structure_after_r2SCAN": {"cell_angstrom": [10.5, 10.5, 28.0], "elements": "O O Si O Si O O O O O Si Si O O O O O O O Si O O Si O O O O O Si O O O O Si O Si O Si O O Si O O O Si O O O Si O Si Si Si Si Si O O O O O O O O O Si Si Si Si O Si O Si Hf O O O Hf Hf O O O O O O Hf Hf O O O O O O O O O O O O O O O Hf Hf O O Hf Hf O O Hf Hf O O O Hf O O Hf Hf Hf O Hf O O O O O Hf O O Hf Hf O Hf O O O O Hf Hf O O Hf Hf O O Ta Ta Ta O O O O O O Ta O O", "tags": "00010011011110000011101100110101000001010110010010111111110011111000000011221221212122212111122122222211211112222122112211212112221121111212111211111111111111", "positions_angstrom": [[3.497, 2.172, 6.193], [4.709, 10.22, 8.52], [0.591, 2.062, 8.555], [7.482, 2.606, 8.89], [2.102, 1.363, 6.203], [1.678, 7.81, 5.095], [0.854, 1.858, 10.122], [3.112, 0.4, 10.472], [9.574, 1.588, 8.211], [8.42, 0.997, 10.615], [7.008, 3.946, 9.537], [10.347, 6.415, 11.9], [5.542, 3.711, 10.346], [1.025, 2.388, 5.537], [9.637, 4.157, 6.286], [4.038, 8.484, 5.747], [7.383, 0.137, 8.162], [5.687, 0.768, 6.353], [4.246, 6.141, 10.765], [4.203, 3.375, 9.451], [10.12, 6.126, 10.295], [10.448, 8.305, 8.828], [4.611, 10.369, 10.183], [7.695, 4.765, 10.688], [1.365, 6.654, 7.475], [8.922, 6.267, 7.906], [8.117, 7.814, 9.89], [2.312, 7.319, 9.619], [2.509, 8.99, 5.853], [7.58, 9.55, 11.856], [2.26, 10.498, 5.328], [4.769, 9.056, 11.127], [4.19, 7.248, 8.124], [8.236, 1.189, 9.03], [9.948, 6.637, 5.56], [6.011, 10.142, 7.494], [7.526, 5.428, 5.866], [3.584, 6.328, 9.294], [5.747, 3.474, 6.268], [3.386, 2.354, 14.294], [4.978, 2.168, 6.807], [9.143, 7.471, 12.302], [7.265, 4.444, 16.966], [4.911, 2.234, 8.45], [9.001, 5.64, 6.414], [6.438, 7.313, 11.857], [5.216, 6.1, 6.228], [1.629, 1.094, 7.751], [6.883, 1.732, 14.649], [0.963, 3.523, 7.915], [5.251, 8.361, 12.52], [9.406, 7.086, 9.207], [1.861, 1.892, 14.108], [2.206, 1.641, 10.991], [7.9, 8.039, 11.478], [3.628, 4.748, 8.747], [1.317, 7.032, 12.092], [7.161, 1.427, 13.034], [6.573, 4.87, 8.32], [2.074, 9.091, 7.406], [3.124, 2.93, 10.557], [5.829, 0.797, 10.787], [5.157, 9.009, 16.951], [1.754, 1.482, 12.514], [7.218, 0.608, 11.654], [6.244, 4.941, 6.713], [4.938, 7.596, 6.755], [1.471, 7.997, 8.401], [6.199, 8.6, 7.028], [1.042, 6.544, 5.876], [1.518, 5.007, 5.593], [0.704, 3.779, 6.312], [8.812, 5.858, 17.256], [4.896, 10.344, 19.052], [6.958, 6.23, 20.898], [10.458, 3.706, 20.709], [7.059, 3.46, 18.672], [8.708, 5.114, 21.191], [8.703, 8.993, 22.644], [6.836, 1.584, 17.819], [6.958, 3.705, 20.707], [8.826, 2.394, 18.802], [3.457, 6.229, 20.9], [10.597, 4.784, 17.147], [5.207, 5.115, 21.19], [1.706, -0.133, 21.176], [8.711, 6.554, 22.711], [10.359, 1.969, 17.05], [10.457, 0.986, 20.89], [2.452, 5.157, 14.229], [8.676, 4.85, 19.046], [1.087, 6.673, 15.858], [5.244, 4.441, 19.034], [5.205, 8.994, 22.648], [5.207, 6.554, 22.714], [3.173, -0.088, 17.032], [6.954, 8.957, 20.695], [5.206, 3.74, 22.66], [10.458, 6.232, 20.889], [5.205, 1.298, 22.705], [10.458, 8.96, 20.693], [6.958, 7.704, 22.281], [10.308, 8.875, 18.655], [5.242, 5.694, 15.251], [3.457, 8.955, 20.694], [2.974, 6.076, 12.572], [10.577, 3.39, 18.594], [0.794, 3.037, 14.492], [8.899, -0.157, 19.007], [1.706, 5.114, 21.189], [10.458, 7.702, 22.276], [1.708, 3.741, 22.661], [1.707, 1.298, 22.707], [1.861, 2.278, 18.375], [3.457, 7.703, 22.282], [3.456, 0.981, 20.889], [4.028, 7.551, 13.141], [6.007, 5.238, 11.804], [10.457, 2.448, 22.289], [6.957, 2.447, 22.287], [5.876, 0.626, 15.269], [4.033, 4.059, 15.019], [8.706, 3.74, 22.663], [7.381, 6.915, 15.993], [3.455, 3.705, 20.706], [9.071, 7.504, 18.183], [3.61, 7.125, 17.58], [5.205, -0.135, 21.175], [1.702, 6.553, 22.711], [6.957, 0.982, 20.893], [5.13, 0.644, 17.161], [3.477, 3.622, 18.489], [8.707, 1.298, 22.709], [3.473, 8.952, 18.493], [1.807, 4.886, 19.027], [1.435, 7.633, 18.644], [10.359, 5.149, 12.865], [1.706, 8.993, 22.647], [10.911, 4.925, 14.775], [8.707, -0.132, 21.176], [4.368, 2.513, 17.084], [7.84, 9.843, 16.561], [6.539, 8.702, 15.688], [3.457, 2.447, 22.285], [1.666, 10.148, 18.948], [4.487, 4.608, 12.899], [1.416, 0.716, 17.113], [1.966, 6.246, 17.437], [8.66, 0.906, 17.328], [5.986, 8.997, 13.762], [2.994, 4.629, 16.762], [8.241, 1.75, 15.52], [8.989, 5.251, 15.242], [7.262, 5.195, 13.257], [1.581, 0.731, 15.197], [6.986, 5.098, 15.09], [6.162, 3.227, 14.791], [10.44, 10.021, 16.964]]}, "run_times": ["melt and quench of 2 cells with the learned potential PET-MAD, 64 runs (158 atoms): 1,997 to 5,531 s each on 4 vCPUs (AMD EPYC, Intel Xeon).", "r²SCAN relaxation, 128 runs (158 atoms): 118 to 1,079 s each on 16 vCPUs (AMD EPYC, Intel Xeon).", "HSE06 single point, 4 runs (158 atoms): 459 to 984 s each on 16 vCPUs (AMD EPYC, Intel Xeon)."]}